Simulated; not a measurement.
{"formula": "Ca2AgIn", "space_group": "Pmma", "property": "orbital make-up of the electronic states", "method": {"name": "r²SCAN, with Löwdin's projections of the states", "program": "our DFT code", "known_error": "In our tests on 61 crystals, our DFT code and VASP agreed within 0.05 eV on a centre and 1 point on a share nine times in ten, but another choice of orbitals often changes a share by 10 to 60% of itself, and typically moves a centre by 0.1 eV, or by 0.3 for an early metal's d and 0.7 for a metal's p."}, "notes": ["Our DFT code projects the states on free atoms' orbitals, made orthogonal by Löwdin's method, and our own script averages over energy, so counts and shares are approximate.", "A shell's centre is the mean energy of the middle 80% of its filled states, over all its element's atoms, and its marks are the means around their 10% and 90% points. Its count includes its share of the bonds, so a formally empty shell has one too.", "Energies are from the Fermi level, and states are counted down to −12 eV, or −17 for In 5s and In 5p. A shell may have gaps between its marks, so its centre is a mean and needn't be a level. Weight in a distant band can pull a mark far out, and the centre too.", "Densities of states are of both spins, and are converged to about 5%, except beside narrow peaks and in dips. Those at the Fermi level are averaged over about 0.1 eV, so beside a steep edge they take in its tail.", "The rest of the states lies in shells that aren't named, such as most elements' outer s, or in no orbital, as between the atoms. Most metals' empty p shells aren't projected on, so their neighbours' counts and shares take in part of that weight.", "The empty d shell of Ca is projected on for the shares, and not for the counts.", "The d shell of Ca is wide enough to take in part of the neighbours' states, so its weight at the Fermi level can be too high.", "These states are calculated without spin–orbit coupling, which would split In 5p."], "values": {"filled_shells": {"Ag 4d": {"electrons_per_atom": 9.9, "centre_eV": -4.9, "lower_mark_eV": -5.1, "upper_mark_eV": -4.6}, "In 5s": {"electrons_per_atom": 1.6, "centre_eV": -5.27, "lower_mark_eV": -6.8, "upper_mark_eV": -2.2}, "In 5p": {"electrons_per_atom": 2.9, "centre_eV": -1.6, "lower_mark_eV": -4.4, "upper_mark_eV": -0.4}}, "states_at_the_fermi_level_per_eV_per_atom": 0.57, "mean_states_per_eV_per_atom_in_ranges_from_the_fermi_level": {"−1.5 to 0 eV": 0.49, "−0.3 to 0 eV": 0.55, "0 to 0.3 eV": 0.57, "0 to 1.5 eV": 0.51}, "shares_at_the_fermi_level_percent": {"Ca 3d": 44, "In 5p": 25, "In 5s": 2, "Ag 4d": 1, "the rest": 28}, "states_at_the_fermi_level_per_eV_per_atom_of_its_element": {"Ca 3d": 0.5, "Ag 4d": 0.026, "In 5s": 0.041, "In 5p": 0.58}}, "structure": {"cell": {"a": 5.318, "b": 3.761, "c": 10.65}, "sites": [["Ca", "2e", 0.25, 0, 0.1213], ["Ca", "2e", 0.25, 0, 0.6398], ["Ag", "2f", 0.25, 0.5, 0.8808], ["In", "2f", 0.25, 0.5, 0.3844]], "relaxed_in": "r²SCAN", "starting_structure": "a calculated one from the Alexandria database"}, "ground_state": {"method": "r²SCAN", "program": "our DFT code", "energy_above_hull_meV_per_atom": 19, "magnetic_order": "none"}, "notes_on_the_results": {"notes": ["Within 1.5 eV of the Fermi level the density of states, per eV and atom and averaged over about 0.1 eV, is highest (0.64) at −1.00 eV. Within 1.5 eV of the Fermi level it is lowest (0.36) at −0.55 eV."]}, "run_times": {"this_property": ["Our DFT code, r²SCAN single point with density of states, 2 runs (8 atoms, 280 k-points, 1,638-point k-mesh for the density of states): 21 to 27 s each on 16 vCPUs (AMD EPYC).", "Of these, the runs added for the analysis of the shells (methods run: r²SCAN) used 7.2 vCPU-minutes.", "Of these, the runs added for the analysis of the Fermi level (methods run: r²SCAN) used 5.6 vCPU-minutes.", "A calculation may also rest on runs that weren't added for it."]}}